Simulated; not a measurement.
{"formula": "V2Mn2Fe2GeSi", "space_group": "P-4m2", "property": "Bader charges", "method": {"name": "r²SCAN, with Bader's analysis of the density", "program": "our DFT code", "known_error": "In our tests on over 100 crystals, our DFT code's and VASP's mean charges of an element differed by 0.01 e in the median, and by about 0.3 e at most, in perchlorates, where our DFT code's match a calculation with all the electrons."}, "notes": ["A Bader charge is not an oxidation state: in a salt it's usually smaller, and in an alloy it also counts how the atoms share the space.", "Our own script averages the atoms' charges, and gives any maximum of the density on a bond between two like atoms of a non-metal or metalloid to those atoms.", "Electrons between the atoms, as in an electride, count as an atom's unless the density has a maximum there.", "The remaining notes are on the crystal's structure and ground state.", "r²SCAN puts the magnetic metals Cr, Fe and Co too low in energy beside many of their compounds, so one that has been made can seem unstable, most of all where that element is among its competing phases."], "caution": "The crystal's structure or ground state is in some doubt; see the notes after the results.", "values": {"mean_charges_e": {"V": 1.0, "Mn": -0.21, "Fe": -0.49, "Ge": -0.4, "Si": -0.22}, "mean_basin_volumes_Å3": {"V": 9.0, "Mn": 11.1, "Fe": 11.6, "Ge": 13.3, "Si": 12.3}}, "structure": {"cell": {"a": 3.978, "c": 5.632}, "sites": [["V", "1a", 0, 0, 0], ["V", "1c", 0.5, 0.5, 0.5], ["Mn", "2g", 0, 0.5, 0.2538], ["Fe", "2g", 0, 0.5, 0.7457], ["Ge", "1b", 0.5, 0.5, 0], ["Si", "1d", 0, 0, 0.5]], "relaxed_in": "r²SCAN", "starting_structure": "a calculated one from the Open Quantum Materials Database"}, "ground_state": {"method": "r²SCAN", "program": "our DFT code", "energy_above_hull_meV_per_atom": 52, "magnetic_order": "none"}, "notes_on_the_results": {"notes": ["The remaining notes are on the crystal's structure and ground state.", "The ground state's bands, in r²SCAN, touch or overlap only slightly, and that functional can close a real gap."]}, "run_times": {"this_property": ["Our DFT code, r²SCAN single point with Bader charges (8 atoms, 972 k-points): 46 s on 4 vCPUs (AMD EPYC)."]}}